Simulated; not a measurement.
{"material": "YNiAl4", "space_group": "Cmcm (63)", "method": "Plane-wave PAW DFT in our DFT code, on a perfect, fully ordered crystal, which may really be disordered, or stable only at another pressure or temperature. The main method, r²SCAN, relaxed it at 0 K within its space group, and searched its primitive cell for a lower electronic or magnetic state. Its Fermi surface is in r²SCAN, PBEsol, LAK (the meta-GGA of Lebeda, Aschebrock and Kümmel), HSE06 and r²SCAN with spin–orbit coupling, all from that structure and any moments, with no further search. Spin–orbit coupling is left out unless it's named. The interpolated bands were cut into sheets at a row of energies, for a thermal mean at 295 K, and Chambers's formula was summed over the electrons' semiclassical orbits on them, without magnetic breakdown. Except in any section on phonons, the scattering isn't calculated. Every state is assumed to have either the same mean free path λ or the same relaxation time, whose size then cancels from the weak-field Hall coefficient. In r²SCAN with spin–orbit coupling the sheets are the program's coarser ones, since the run with the usual ones failed. The Hall tensors for assumed scattering in r²SCAN with spin–orbit coupling, at 295 K, and any bands' parts of them, come instead from further runs, in which our own code summed the weak-field limit of Chambers's formula over the sheets' triangles, with no orbits. Those sheets were cut at the usual accuracy.", "definitions": "The Hall tensor R is that of E = (R B) × J, and is negative for electrons. Its mean is a third of its trace. The Hall density is 1/|eR|, from that mean, and counts the carriers only for a single round pocket. ρλ is the resistivity times an equal path, and its mean is that of the mean conductivity. The Hall mobility is the size of the mean R over the mean resistivity, so in an anisotropic metal it mixes directions. It's left out where the anisotropy is extreme, or puts it above the mobility for every choice of axes. The ballistic conductance is per area of the named plane. x lies along a, y in the plane of a and b, and z at right angles to both.", "tests": "Our tests, as shares of a Hall tensor's largest component (or of 0.5e-10 m³/C, if that is more), for assumed scattering: in the main method, finer meshes and sheets moved about 4,000 metals' tensors at 0 K by a median 0.3%, about one in 100 by over 10%, and the worst by 56%. Our own sum over the triangles stands in for the orbits where the usual sheets failed, where ρλ differs over tenfold between directions, or where the tensors at 0 and 295 K lie very far apart. In PBEsol, VASP with BoltzTraP2 repeated 131 cells of up to 8 atoms within a median 2.5% for equal paths and 5% for equal times, though a tenth were over about 20% off, and the worst 73%. The finer settings moved the mean transverse magnetoresistance at 100 T nm by a median 0.3% of itself and up to 20%, where it's over 0.001%. HSE06's k-mesh is twice as coarse as the others', and neither it nor the phonons' meshes were tested.", "lab_check": "Our Hall coefficients missed their lab check, which was fixed beforehand for equal paths. In 15 nonmagnetic compounds at room temperature, two of them silicides and none an aluminide, the main method's differed from the measured ones by a median 59%, with one sign wrong, and 5 of 14 elements' signs were wrong too. For equal times the compounds' differed by 57%, with no sign wrong. With the phonons' own scattering they differed by 39%, with no sign wrong, in the 14 that gave a value. Most of the measurements are of films or were read off figures, and three doubtful ones were left out. Other studies of three of our worst misses, which we looked for only afterwards, differ from those used by up to tenfold and lie nearer to ours, so these figures may overstate our errors up to twofold.", "doubts": ["Some of these results are doubtful; see the notes after them."], "with_the_phonons'_scattering": "Its phonons weren't calculated, so its stability is unchecked too.", "Hall_coefficient_at_295_K_for_assumed_scattering_1e-10_m3_C": {"r²SCAN": {"equal_mean_free_paths": {"field along a": 3.46, "field along b": 1.01, "field along c": 1.99, "mean": 2.15}, "equal_relaxation_times": {"field along a": 2.98, "field along b": 0.504, "field along c": 1.1, "mean": 1.53}}, "PBEsol": {"equal_mean_free_paths": {"field along a": 4.31, "field along b": 1.2, "field along c": 2.31, "mean": 2.6}, "equal_relaxation_times": {"field along a": 3.36, "field along b": 0.432, "field along c": 1.12, "mean": 1.64}}, "LAK": {"equal_mean_free_paths": {"field along a": 1.77, "field along b": 0.983, "field along c": 1.77, "mean": 1.51}, "equal_relaxation_times": {"field along a": 2.25, "field along b": 0.534, "field along c": 1.07, "mean": 1.28}}, "HSE06": {"equal_mean_free_paths": {"field along a": 2.11, "field along b": 1.36, "field along c": 2.21, "mean": 1.89}, "equal_relaxation_times": {"field along a": 2.1, "field along b": 0.771, "field along c": 1.24, "mean": 1.37}}, "r²SCAN with spin–orbit coupling": {"equal_mean_free_paths": {"field along a": 3.41, "field along b": 0.967, "field along c": 1.97, "mean": 2.12}, "equal_relaxation_times": {"field along a": 2.97, "field along b": 0.447, "field along c": 1.07, "mean": 1.5}}}, "its_mean_for_equal_paths": {"sign": "All 5 methods with a value have it positive, though they share that assumption.", "range_across_methods_1e-10_m3_C": 1.09, "as_percent_of_their_mean_size": 53.0}, "from_that_mean": {"r²SCAN": {"sign": "as of holes", "Hall_density_1e22_per_cm3": 2.9, "Hall_density_per_atom": 0.495, "Hall_mobility_for_each_nm_of_path_cm2_V_s": 1.29}, "PBEsol": {"sign": "as of holes", "Hall_density_1e22_per_cm3": 2.4, "Hall_density_per_atom": 0.409, "Hall_mobility_for_each_nm_of_path_cm2_V_s": 1.55}, "LAK": {"sign": "as of holes", "Hall_density_1e22_per_cm3": 4.14, "Hall_density_per_atom": 0.706, "Hall_mobility_for_each_nm_of_path_cm2_V_s": 0.91}, "HSE06": {"sign": "as of holes", "Hall_density_1e22_per_cm3": 3.3, "Hall_density_per_atom": 0.563, "Hall_mobility_for_each_nm_of_path_cm2_V_s": 1.15}, "r²SCAN with spin–orbit coupling": {"sign": "as of holes", "Hall_density_1e22_per_cm3": 2.95, "Hall_density_per_atom": 0.503, "Hall_mobility_for_each_nm_of_path_cm2_V_s": 1.26}}, "by_band_in_r²SCAN_for_equal_paths": {"about": "The bands near the Fermi level, upwards in energy, but for those with next to no part. Two that a screw axis sticks together on a face of the zone count as one.", "bands": [{"percent_of_the_conductivity": 31.9, "part_of_the_mean_Hall_coefficient_1e-10_m3_C": 2.24}, {"percent_of_the_conductivity": 68.1, "part_of_the_mean_Hall_coefficient_1e-10_m3_C": -0.086}]}, "magnetoresistance": {"about": "The rise of the resistivity in a field, in % and to no finer than 0.001, for equal paths. It depends only on the field times the path. A mean is over fields and currents along x, y and z. These values have no lab check.", "transverse_mean": {"r²SCAN": {"100 T nm": 2.0, "1000 T nm": 48.0}, "PBEsol": {"100 T nm": 2.1, "1000 T nm": 49.0}, "LAK": {"100 T nm": 1.9, "1000 T nm": 46.0}, "HSE06": {"100 T nm": 2.0, "1000 T nm": 48.0}, "r²SCAN with spin–orbit coupling": {"100 T nm": 2.3, "1000 T nm": 50.0}}, "longitudinal_mean": {"r²SCAN": {"100 T nm": 1.2, "1000 T nm": 20.0}, "PBEsol": {"100 T nm": 1.2, "1000 T nm": 21.0}, "LAK": {"100 T nm": 1.2, "1000 T nm": 19.0}, "HSE06": {"100 T nm": 1.2, "1000 T nm": 21.0}, "r²SCAN with spin–orbit coupling": {"100 T nm": 1.1, "1000 T nm": 19.0}}, "in_r²SCAN_at_100_T_nm": {"field along x": {"current along x": 0.76, "current along y": 2.8, "current along z": 1.8}, "field along y": {"current along x": 1.6, "current along y": 1.9, "current along z": 1.9}, "field along z": {"current along x": 1.1, "current along y": 2.8, "current along z": 0.86}}}, "Fermi_surface": {"r²SCAN": {"rho_lambda_1e-16_ohm_m2": {"along a": 12.3, "along b": 33.6, "along c": 14.6, "mean": 16.7}, "mean_speed_1e5_m_s": 6.5, "ballistic_conductance_1e15_S_m2": {"(001)": 0.487, "(100)": 0.541, "(010)": 0.305, "(110)": 0.528, "(101)": 0.531, "(011)": 0.457, "(111)": 0.523}}, "PBEsol": {"rho_lambda_1e-16_ohm_m2": {"along a": 12.3, "along b": 32.4, "along c": 15.0, "mean": 16.8}, "mean_speed_1e5_m_s": 6.06, "ballistic_conductance_1e15_S_m2": {"(001)": 0.477, "(100)": 0.54, "(010)": 0.31, "(110)": 0.527, "(101)": 0.528, "(011)": 0.45, "(111)": 0.519}}, "LAK": {"rho_lambda_1e-16_ohm_m2": {"along a": 12.3, "along b": 34.3, "along c": 14.1, "mean": 16.6}, "mean_speed_1e5_m_s": 6.63, "ballistic_conductance_1e15_S_m2": {"(001)": 0.498, "(100)": 0.539, "(010)": 0.303, "(110)": 0.526, "(101)": 0.533, "(011)": 0.467, "(111)": 0.525}}, "HSE06": {"rho_lambda_1e-16_ohm_m2": {"along a": 12.2, "along b": 32.4, "along c": 14.4, "mean": 16.5}, "mean_speed_1e5_m_s": 7.4, "ballistic_conductance_1e15_S_m2": {"(001)": 0.496, "(100)": 0.544, "(010)": 0.313, "(110)": 0.531, "(101)": 0.535, "(011)": 0.466, "(111)": 0.527}}, "r²SCAN with spin–orbit coupling": {"rho_lambda_1e-16_ohm_m2": {"along a": 12.2, "along b": 33.7, "along c": 14.7, "mean": 16.7}, "mean_speed_1e5_m_s": 6.45, "ballistic_conductance_1e15_S_m2": {"(001)": 0.483, "(100)": 0.54, "(010)": 0.303, "(110)": 0.527, "(101)": 0.531, "(011)": 0.455, "(111)": 0.522}}}, "at_0_K": {"Hall_coefficient_1e-10_m3_C": {"r²SCAN": {"equal_mean_free_paths": {"field along a": 1.84, "field along b": 0.974, "field along c": 1.36, "mean": 1.39}, "equal_relaxation_times": {"field along a": 2.48, "field along b": 0.518, "field along c": 0.888, "mean": 1.3}}}, "largest_change_of_a_component_with_finer_meshes_and_sheets_in_r²SCAN": {"equal_mean_free_paths": {"1e-10_m3_C": 0.005, "percent_of_the_largest_component": 0.3}, "equal_relaxation_times": {"1e-10_m3_C": 0.009, "percent_of_the_largest_component": 0.4}}}, "copper_calculated_likewise": {"Hall_coefficient_at_295_K_1e-10_m3_C": {"with_the_phonons'_scattering": {"r²SCAN": -0.399, "PBEsol": -0.389, "RPBE": -0.477}, "equal_mean_free_paths": {"r²SCAN": -0.357, "PBEsol": -0.358, "LAK": -0.35, "HSE06": -0.375}, "equal_relaxation_times": {"r²SCAN": -0.452, "PBEsol": -0.453, "LAK": -0.444, "HSE06": -0.472}}, "transverse_magnetoresistance_at_100_T_nm_percent": {"r²SCAN": 0.027, "PBEsol": 0.027, "LAK": 0.027, "HSE06": 0.028}}, "structure_in_r²SCAN": {"conventional_cell": {"lengths_A": [4.0413, 15.369, 6.5899], "angles_deg": [90.0, 90.0, 90.0]}, "primitive_vectors_A": [[2.0207, -7.6845, 0.0], [2.0207, 7.6845, 0.0], [0.0, 0.0, 6.5899]], "fractional_sites": [["Y", 0.6176, 0.3824, 0.25], ["Y", 0.3824, 0.6176, 0.75], ["Ni", 0.2733, 0.7267, 0.25], ["Ni", 0.7267, 0.2733, 0.75], ["Al", 0.0, 0.0, 0.0], ["Al", 0.0, 0.0, 0.5], ["Al", 0.4227, 0.5773, 0.25], ["Al", 0.5773, 0.4227, 0.75], ["Al", 0.8105, 0.1895, 0.0535], ["Al", 0.1895, 0.8105, 0.5535], ["Al", 0.8105, 0.1895, 0.4465], ["Al", 0.1895, 0.8105, 0.9465]]}, "notes_on_the_results": {"doubts": ["In HSE06 the program warned of a possible lower state, with a gap or unpaired spins, though true metals can get that warning too. None was searched for.", "In r²SCAN its ρλ differs 2.7-fold between directions, so a polycrystal's Hall coefficient can lie far from this mean."]}, "run_times": ["r²SCAN relaxation of the crystal, with a search for lower electronic states, in our DFT code (12 atoms): 174 s on 32 vCPUs (AMD EPYC).", "r²SCAN Fermi sheets at 295 K, with their orbits in a magnetic field, in our DFT code (12 atoms): 618 s on 16 vCPUs (Intel Xeon).", "r²SCAN Fermi sheets at 0 K, with their orbits in a magnetic field, in our DFT code, 2 runs (12 atoms): 77 to 173 s each on 16 vCPUs (AMD EPYC 9755, Intel Xeon).", "PBEsol Fermi sheets at 295 K, with their orbits in a magnetic field, in our DFT code (12 atoms): 308 s on 16 vCPUs (Intel Xeon).", "LAK Fermi sheets at 295 K, with their orbits in a magnetic field, in our DFT code (12 atoms): 258 s on 16 vCPUs (Intel Xeon).", "HSE06 Fermi sheets at 295 K, with their orbits in a magnetic field, in our DFT code (12 atoms): 584 s on 16 vCPUs (AMD EPYC).", "r²SCAN with spin–orbit coupling Fermi sheets at 295 K, with their orbits in a magnetic field, in our DFT code, in which at least one calculation stopped for want of memory: 849 s on 16 vCPUs (Intel Xeon).", "r²SCAN with spin–orbit coupling Fermi sheets at 295 K, with their orbits in a magnetic field, in our DFT code (12 atoms): 186 s on 16 vCPUs (Intel Xeon).", "r²SCAN with spin–orbit coupling Fermi sheets at 295 K, for the sum over their triangles, in our DFT code, 2 runs (12 atoms): 129 to 810 s each on 16 vCPUs (AMD EPYC)."]}